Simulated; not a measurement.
{"formula": "TlSeO2F", "space_group": "P2_1/m", "property": "spin–orbit splittings at the band edges", "method": {"name": "r²SCAN with spin–orbit coupling", "program": "dft", "known_error": "In our tests on 11 semiconductors with no atom heavier than tellurium, r²SCAN's split-off energies were typically 5% under the measured ones (in Carrier and Wei, arXiv:cond-mat/0403409), while its gaps are usually too narrow, and its spin splittings have had only one test against measurement (Sakano et al., arXiv:1205.3005)."}, "notes": ["The bands, and so the gap, were made self-consistent with spin–orbit coupling, with no atom moved.", "The crystal has an inversion, which with time reversal keeps every level twofold, so no band's spins are split.", "Coordinates of k are in the reciprocal axes of the conventional cell.", "The remaining notes are on the crystal's structure and ground state.", "The gap in r²SCAN+rVV10 is typically 20 to 30% too narrow, by our tests."], "structure": {"cell": {"a": 4.549, "b": 6.083, "c": 7.159, "beta": 108.07}, "sites": [["Tl", "2e", 0.1952, 0.25, 0.334], ["Se", "2e", 0.3826, 0.25, 0.8589], ["O", "4f", 0.302, 0.0331, 0.7141], ["F", "2e", 0.8127, 0.25, 0.9035]], "relaxed_in": "r²SCAN+rVV10", "starting_structure": "a calculated one, made by putting other elements into a structure from the Materials Project or the Crystallography Open Database and relaxing it with the learned potential PET-OMat"}, "values": {"r²SCAN_gap_without_the_coupling_eV": 2.99, "r²SCAN_gap_with_the_coupling_eV": 2.96, "valence_top_at": "near k = (0.49, 0.36, −0.01)", "conduction_bottom_at": "near k = (0.5, 0.39, −0.5)", "valence_spin_splitting_meV": 0, "valence_spin_splitting_coefficient_α_eV_Å": 0, "conduction_spin_splitting_meV": 0, "conduction_spin_splitting_coefficient_α_eV_Å": 0}, "ground_state": {"method": "r²SCAN+rVV10", "program": "dft", "energy_above_hull_meV_per_atom": 2, "magnetic_order": "none"}, "notes_on_the_results": {"notes": ["Without the coupling, neither edge is a threefold level that lies clear of the other bands, so no split-off energy is given."]}, "run_times": {"this_property": ["r²SCAN single point, 2 runs (10 atoms): 7 s (60 k-points) and 11 s (192 k-points) on 4 vCPUs.", "r²SCAN single point with band energies (10 atoms, 60 k-points, bands at 122 k-points): 7 s on 16 vCPUs (Intel Xeon).", "r²SCAN single point with band energies, 2 runs (10 atoms, 60 k-points): 11 s (bands at 54 k-points) and 16 s (bands at 47 k-points) on 4 vCPUs.", "r²SCAN+SOC single point with band energies (10 atoms, 60 k-points, with a search for the band edges over many further k-points): 12 s on 16 vCPUs (AMD EPYC).", "Together these used 8.1 vCPU-minutes."]}}